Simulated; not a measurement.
{"formula": "NaCdCrCl6", "space_group": "P-31c", "property": "magnetic ground state among collinear orders", "method": {"name": "r²SCAN+U+rVV10 (U = 1 eV on Cr)", "program": "dft", "known_error": "On oxides and halides with a U in our tests, it told rightly whether a magnet has a net moment or is an antiferromagnet in 158 of 184, missed measured ordered moments by 0.3 μB on average, and gave an order to 10 of 11 that really have none. Its competing phases and elements may have used any of our builds. Put on one zero, their energies agreed within 0.13 meV per atom in nine of ten, but about one magnetic run in fifty ended in another state."}, "notes": ["The moments are spins alone, and a site's is that within a sphere whose radius is about 0.4 of its atom's shortest bond.", "In our tests on five chlorides and bromides, the gap in r²SCAN with a U was up to 1.5 eV too narrow."], "caution": "Some of these results are doubtful; see the notes after them.", "structure": {"cell": {"a": 6.426, "c": 11.796}, "sites": [["Na", "2b", 0, 0, 0], ["Cd", "2c", "1/3", "2/3", 0.25], ["Cr", "2d", "2/3", "1/3", 0.25], ["Cl", "12i", 0.0306, 0.3727, 0.633]], "relaxed_in": "r²SCAN+U+rVV10 (U = 1 eV on Cr)", "starting_structure": "a calculated one from the Alexandria database"}, "values": {"magnetic_order": "antiferromagnetic", "kind_of_order_is_decided_in_this_method": true, "net_moment_μB_per_formula_unit": 0.0, "site_moments_μB": {"Cr": [2.74, -2.74]}, "list_of_orders": [{"order": "the ground state's order (spins opposed in 2/3 of the Cr–Cr pairs at 6.43 Å and 1/3 at 6.97 Å)", "energy_meV_per_magnetic_atom": -0.6}, {"order": "spins opposed in 2/3 of the Cr–Cr pairs at 6.43 Å and half at 6.97 Å", "energy_meV_per_magnetic_atom": -0.5}, {"order": "spins opposed in 2/3 of the Cr–Cr pairs at 6.43 Å and 2/3 at 6.97 Å", "energy_meV_per_magnetic_atom": -0.4}, {"order": "parallel spins", "energy_meV_per_magnetic_atom": 0}]}, "ground_state": {"method": "r²SCAN+U+rVV10", "program": "dft", "energy_above_hull_meV_per_atom": 12}, "notes_on_the_results": {"notes": ["By their coarse meshes of k-points, the list's energies can be several meV off.", "The lowest orders that were compared lie within 1 meV per magnetic atom of each other, so in this method the crystal would order only below about 10 K, if at all, unless other pairs of spins couple more strongly.", "Spins are opposed in 2/3 of the Cr–Cr pairs at 6.43 Å and in 1/3 at 6.97 Å. The spins form (100) layers 1.9 to 3.7 Å apart, two up and two down. With its spins parallel, the net moment is 3.00 μB per formula unit, which counts the spin outside the spheres too.", "This is the lowest state found from seven collinear starts. The list's distances and energies, per Cr, are from rougher runs with fewer k-points, on the structure relaxed from parallel spins. With the full k-points, and relaxed only where that promised a gain, this state lies 0.6 meV per Cr below parallel spins. Relaxing this order promised next to no gain, so its structure is the one to which the parallel start relaxed. The list leaves out further states, from +0.3 up."]}}